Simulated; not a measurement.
{"formula": "C7H10FN3O3S", "space_group": "P-1", "property": "band gap", "method": {"name": "HSE06, without phonons or spin–orbit coupling, but for the values that name the coupling", "program": "dft", "known_error": "In our tests on crystals of molecules or rare-gas atoms, HSE06's gap was 2 to 4.6 eV narrower than our G₀W₀'s and 3.8 narrower than one measured band gap, though 0.3 above one edge of absorption."}, "notes": ["Coordinates of k are in the reciprocal axes of the conventional cell."], "values": {"band_gap_eV": 4.83, "gap_type": "indirect", "valence_top_at": "zone-boundary point k = (0, 0.5, 0)", "conduction_bottom_at": "zone-boundary point k = (0, 0, 0.5)", "least_direct_gap_eV": 4.89, "least_direct_gap_at": "zone-boundary point k = (0, 0.5, 0)", "band_gap_with_spin_orbit_eV": 4.83}, "structure": {"cell": {"a": 7.139, "b": 7.233, "c": 10.871, "alpha": 73.73, "beta": 84.01, "gamma": 63.11}, "sites": [["C", "2i", 0.0201, 0.2868, 0.381], ["C", "2i", 0.2237, 0.8423, 0.9356], ["C", "2i", 0.2668, 0.7263, 0.0636], ["C", "2i", 0.3861, 0.3021, 0.9565], ["C", "2i", 0.3788, 0.8852, 0.8637], ["C", "2i", 0.4228, 0.1866, 0.0836], ["C", "2i", 0.463, 0.653, 0.1186], ["H", "2i", 0.0346, 0.0022, 0.3724], ["H", "2i", 0.0522, 0.5564, 0.3706], ["H", "2i", 0.0713, 0.8992, 0.892], ["H", "2i", 0.1466, 0.6922, 0.1206], ["H", "2i", 0.2663, 0.459, 0.621], ["H", "2i", 0.2774, 0.0043, 0.3746], ["H", "2i", 0.2696, 0.703, 0.6102], ["H", "2i", 0.288, 0.3229, 0.3706], ["H", "2i", 0.3012, 0.1527, 0.1387], ["H", "2i", 0.4999, 0.4387, 0.7824], ["O", "2i", 0.1029, 0.137, 0.6786], ["O", "2i", 0.4229, 0.8452, 0.6326], ["O", "2i", 0.4377, 0.156, 0.6676], ["N", "2i", 0.1182, 0.0828, 0.3764], ["N", "2i", 0.1288, 0.3975, 0.3745], ["N", "2i", 0.1875, 0.6213, 0.6051], ["S", "2i", 0.331, 0.0178, 0.6984], ["F", "2i", 0.1949, 0.3739, 0.9036]], "relaxed_in": "r²SCAN+rVV10", "starting_structure": "a measured one from the Crystallography Open Database"}, "ground_state": {"method": "r²SCAN+rVV10", "program": "dft", "energy_above_hull_meV_per_atom": 178, "band_gap_eV": 4.04, "magnetic_order": "none"}, "notes_on_the_results": {"notes": ["Spin–orbit coupling doesn't change the gap in r²SCAN on this structure, and so is taken not to change HSE06's.", "The remaining notes are on the crystal's structure and ground state.", "Its volume ends 6% smaller than in the measured structure from which it began. The calculation leaves out thermal and zero-point expansion."]}, "run_times": {"this_property": ["HSE06 single point with band energies (50 atoms, 18 k-points, bands at 6 k-points): 24 s on 16 vCPUs (AMD EPYC).", "r²SCAN single point, 2 runs (50 atoms): 9 s (24 k-points) and 43 s (90 k-points) on 16 vCPUs (Intel Xeon).", "r²SCAN single point with band energies, 2 runs (50 atoms, 24 k-points): 11 s (bands at 46 k-points) and 19 s (bands at 88 k-points) on 16 vCPUs.", "r²SCAN+SOC single point with band energies (50 atoms, 24 k-points, with a search for the band edges over many further k-points): 18 s on 16 vCPUs (AMD EPYC).", "Together these used 33 vCPU-minutes.", "Of these, the runs added for a study of the band edges with spin–orbit coupling (methods run: r²SCAN, r²SCAN+SOC) used 27 vCPU-minutes.", "A calculation may also rest on runs that weren't added for it."]}}